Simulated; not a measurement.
{"formula": "YF3", "space_group": "Pnma", "property": "point defect", "of": {"defect": "F vacancy", "site": ["F", "8d", 0.1653, 0.5632, 0.8798]}, "method": {"name": "DD-RSH-CAM supercell at one k-point, with the atoms relaxed from where r²SCAN left them after a search in PBEsol, and corrected for its size, with r²SCAN's changes of energy in a larger supercell of 192 atoms", "program": "VASP 6.6.1, with our DFT code for the band gap and the permittivities, and pydefect 0.10.1 for the correction", "known_error": "Seven anion vacancies' levels were 0.2 eV from measured ones on average; those tests had no larger supercell and no relaxation in the hybrid."}, "notes": ["The study in r²SCAN has these doubts. A charge more negative than −1 would be unusual for this defect, and isn't counted. Its last electrons may be trapped on the host's atoms beside it. Whether a charge more negative than −1 is stable isn't known, since that turns on an energy that this method can't give. The hybrid started only from its structures, so a level beside a charge of −2 isn't settled here either.", "In our tests on seven alkali halides, DD-RSH-CAM's gap was within 0.45 eV of the measured one in five, and 0.8 and 1.3 eV too wide in the two fluorides. So this gap may be too wide, and levels may lie nearer one edge or both than is given.", "The remaining notes are on the crystal's structure and ground state.", "The gap of a halide in r²SCAN is typically 25 to 35% too narrow, by our tests."], "caution": "Some of these results are doubtful; see the notes after them.", "values": {"host_band_gap_eV": 13.55, "stable_charges": [1, 0, -1], "further_charges_may_be_stable": true, "transition_levels": [{"charges": "+1/0", "above_valence_band_eV": 9.91, "below_conduction_band_eV": 3.64}, {"charges": "0/-1", "above_valence_band_eV": 10.83, "below_conduction_band_eV": 2.73}], "capture_of_a_carrier": {"charge_before": 0, "captures": "hole", "zero_phonon_line_eV": 9.91, "relaxation_energy_eV": 1.93, "mean_phonon_energy_meV": 43, "huang_rhys_factor": 44.5, "classical_barrier_to_nonradiative_capture_eV": 8.22, "emission_peak_if_radiative_eV": 7.98, "emission_width_at_300_K_eV": 0.82}}, "structure": {"cell": {"a": 6.378, "b": 6.862, "c": 4.375}, "sites": [["Y", "4c", 0.1311, 0.25, 0.0621], ["F", "4c", 0.4775, 0.25, 0.912], ["F", "8d", 0.1653, 0.5632, 0.8798]], "relaxed_in": "r²SCAN", "starting_structure": "a measured one from the Crystallography Open Database"}, "ground_state": {"method": "r²SCAN", "program": "our DFT code", "energy_above_hull_meV_per_atom": 0, "magnetic_order": "none"}, "notes_on_the_results": {"notes": ["Charges from +1 to −3 were calculated, in a supercell of 96 atoms whose images lie 10.3 Å apart. There, at one mean-value k-point, away from Γ, VASP relaxed 24 defect structures with PBEsol, and then, with r²SCAN, the best at each charge that the defect held. A relaxation stops, often at its first step in the second functional, once it is predicted to gain under 4 meV more in the first or 8 meV in the second, and that gain is counted. One that runs out of steps may have up to 50 meV left. The size correction (after Kumagai and Oba) uses a static permittivity of 9.2 to 14.1 by axis. Each of two sites of F had its own search through the charges. The numbers here are for the site F2, on which the defect costs least in r²SCAN, to within 0.1 eV, in mid-gap.", "VASP then relaxed the perfect cell and five of the defect's structures in DD-RSH-CAM, on the same lattice. The perfect cell's atoms moved by up to 0.08 Å, which gained 0.20 eV, and the defect's structures were given the same moves beforehand. The valence-band top is the perfect cell's highest level, moved by r²SCAN's step from its k-point to the true top. The gap of 13.55 eV is DD-RSH-CAM's by our DFT code on r²SCAN's structure, less the 0.08 eV by which relaxing narrowed it at the cell's k-point. DD-RSH-CAM's share of exact exchange falls from 100% at short range to 39% at long range, which is the inverse of the crystal's electronic permittivity, and is half way between at 0.3 Å.", "With r²SCAN, VASP also relaxed the states that are stable or nearly so in a larger supercell, of 192 atoms whose images lie 13.7 Å apart, and corrected them likewise. That changed their energies by −0.02 eV at +1, 0.00 eV at 0, 0.00 eV at −1, −0.02 eV at −2 and −0.08 eV at −3. DD-RSH-CAM wasn't run in that cell, and its energies at those charges are given the same changes.", "As the Fermi level rises through the gap, the defect's charge seems to go from +1 to 0, then −1, then −2, then −3. (+1/0) lies 9.91 eV above the valence-band top and 3.64 eV below the conduction-band bottom. (0/−1) lies 10.83 eV above the valence-band top and 2.73 eV below the conduction-band bottom. (−1/−2) isn't settled, and came out 12.26 eV above the valence-band top and 1.30 eV below the conduction-band bottom. (−2/−3) isn't settled, and came out 12.47 eV above the valence-band top and 1.08 eV below the conduction-band bottom.", "Counting from the valence-band top, the study from r²SCAN's energies, in HSE06's gap of 10.3 eV, has (+1/0) at 7.29 eV; (0/−1) at 8.28 eV; (−1/−2) at 9.66 eV; (−2/−3) at 9.97 eV. That puts (+1/0) 2.97 eV, (0/−1) 1.97 eV, (−1/−2) 0.59 eV and (−2/−3) 0.29 eV below HSE06's conduction-band bottom. Not all of that study's levels are settled.", "At a charge of +1, its 3 nearest Y (at first 2.27 to 2.31 Å away) move about 0.15 Å outwards, and its 6 nearest F (at first 2.50 to 2.73 Å away) move by up to 0.3 Å inwards. At a charge of 0, with one unpaired electron and 85% of the atoms' spin on three Y, its 3 nearest Y (at first 2.27 to 2.31 Å away) move by under 0.05 Å on average, and its 6 nearest F (at first 2.50 to 2.73 Å away) move about 0.05 Å inwards. At a charge of −1, its 3 nearest Y (at first 2.27 to 2.31 Å away) move about 0.1 Å inwards, and its 6 nearest F (at first 2.50 to 2.73 Å away) move about 0.05 Å outwards. At a charge of −2, with one unpaired electron and 79% of the atoms' spin on two Y, its 3 nearest Y (at first 2.27 to 2.31 Å away) move about 0.15 Å inwards, and its 6 nearest F (at first 2.50 to 2.73 Å away) move about 0.1 Å outwards. At a charge of −3, with two unpaired electrons and 90% of the atoms' spin on four Y, its 3 nearest Y (at first 2.27 to 2.31 Å away) move by up to 0.6 Å inwards, and its 6 nearest F (at first 2.50 to 2.73 Å away) move about 0.1 Å outwards.", "The defect's own relaxation in DD-RSH-CAM gained 0.03 eV at +1, 0.03 eV at 0, 0.04 eV at −1, 0.11 eV at −2 and 0.17 eV at −3.", "At a charge of 0 the defect can capture a hole from the valence-band top, which frees 9.91 eV. The atoms then move, by 3.6 amu^½ Å in mass-weighted distance, and give 1.93 eV to phonons, so the emission peaks at 7.98 eV. Of that relaxation, 0.59 eV is the correction for the cell's size, mostly for the ions' polarisation beyond it. The motion and its forces are only those within the cell. By the forces that set off that motion, the phonons' mean energy is 43 meV, and so the Huang–Rhys factor is 45. That makes the band 0.68 eV wide at half its height in the cold, and 0.82 eV at 300 K. The two states' parabolas cross 8.2 eV up, which is the classical barrier to capture without light. Any error in DD-RSH-CAM's gap passes into these energies. Stiff modes rule the phonons' mean energy, so the Huang–Rhys factor is a lower bound. This hybrid's light wasn't checked against measurement.", "The levels on the other site are only for information, and are from r²SCAN's energies in the first supercell, counted from HSE06's valence-band top. On F1 it costs 0.11 eV more in mid-gap, and has (+1/0) at 7.25 eV; (0/−1) at 8.31 eV; (−1/−2) at 9.69 eV; (−2/−3) at 10.06 eV.", "Each charge's spin was chosen in PBEsol, at a k-point that splits degenerate levels, so a higher one may be the true one. An element's sites are numbered in the order in which the structure lists them."]}, "run_times": {"this_property": ["Our DFT code, r²SCAN DFPT permittivity and Born charges with their ground state (16 atoms, 48 k-points, further k-points of its own for the field's response): 20 s on 4 vCPUs (Intel Xeon Platinum 8259CL).", "Our DFT code, RPA@r²SCAN dielectric matrix at one q-point with its ground state (16 atoms, 2 k-points, 799 empty bands, 150 eV screening cutoff): 10 s on 16 vCPUs (AMD EPYC).", "Our DFT code, DD-RSH-CAM single point (16 atoms, 45 k-points): 24 s on 16 vCPUs (AMD EPYC).", "Our DFT code, DD-RSH-CAM's screened stand-in single point with band energies (16 atoms, 45 k-points, bands at 8 k-points): 73 s on 16 vCPUs (AMD EPYC).", "Our DFT code, r²SCAN single point (16 atoms, 48 k-points): 14 s on 4 vCPUs (Intel Xeon).", "Our DFT code, HSE06 single point with band energies (16 atoms, 45 k-points, bands at 8 k-points): 62 s on 16 vCPUs (AMD EPYC).", "Our DFT code, r²SCAN single point with band energies (16 atoms, 108 k-points, bands at 4 k-points): 7 s on 4 vCPUs (AMD EPYC).", "Our DFT code, r²SCAN DFPT Γ-point phonons, permittivity and Born charges with their ground state (16 atoms, 48 k-points, further k-points of its own for the field's response): 24 s on 16 vCPUs (AMD EPYC).", "pydefect, finite-size charge corrections, 36 runs: 2 to 3 s each on 4 vCPUs, summing to 86 s.", "Its runs, timed or not, include those on the perfect crystal, and the semilocal search for the defect's structures."]}}